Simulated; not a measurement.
{"formula": "YCrO4", "space_group": "I4_1/amd", "property": "the elastic constants, and the bulk, shear and Young's moduli", "method": {"name": "small strains, starting from the crystal as relaxed in SCAN", "program": "VASP 6.6.1", "run_in": "SCAN", "as_run": ["VASP strained the relaxed crystal, in SCAN."], "in_general": "The cell is strained slightly along each independent direction, its atoms are relaxed, and the elastic constants are read from the stresses, in the ground state's own method and magnetic order. The moduli are Hill's means for a dense polycrystal at 0 K. They say how a perfect crystal gives at first, and nothing of when it yields or breaks. Our DFT code, VASP or ABINIT gives the forces and stresses, and our own scripts fit the constants to them. Outside our DFT code they also relax the atoms, and they correct VASP's stress for its cutoff.", "caveats": ["The ground state's runs didn't search the filling of the open d or f shell, so a state of lower energy, perhaps with a gap, may have been missed."]}, "notes": ["VASP strained the relaxed crystal, in SCAN."], "caution": "Some of these results are doubtful; see the notes after them.", "values": {"bulk_modulus_in_GPa": null, "shear_modulus_in_GPa": null, "Young's_modulus_in_GPa": null}, "structure": {"origin_choice": 2, "cell": {"a": 7.106, "c": 6.228}, "sites": [["Y", "4a", 0, 0.75, 0.125], ["Cr", "4b", 0, 0.25, 0.375], ["O", "16h", 0, 0.0663, 0.2026]], "relaxed_in": "SCAN", "starting_structure": "a measured one from the Crystallography Open Database"}, "notes_on_the_results": {"notes": ["Stiffness: no reliable result. A strained cell lies 4.9 meV per atom lower than it would if its stress were linear in the strain, so the stresses give no reliable elastic constants. That can happen where a strain lets an open shell's orbitals or spins settle into another state, or where the crystal is near an instability.", "A linear fit to the stresses all the same gives, in GPa, C₁₁ = 221, C₁₂ = 79.4, C₁₃ = 92.1, C₃₃ = 327, C₄₄ = 49.7, C₆₆ = 27.7 (atoms relaxed under strains of about 2%, x along a and y in the plane of a and b). Hill's mean of those gives a bulk modulus of 141 GPa and a shear modulus of 54.3 GPa. These numbers may be far off, and don't count as results."]}, "run_times": {"this_calculation": ["The learned potential PET-OMat, finite-difference Hessian to precondition DFT's relaxation, 5 runs (12 atoms): 12 to 13 s each on 4 vCPUs (AMD EPYC), summing to 62 s.", "VASP, SCAN relaxation in a fixed cell for the elastic constants, 5 runs (12 atoms, 10×10×10 k-mesh, spin-polarised): from 12 min (2 steps) to 1.7 h (5 steps) on 32 vCPUs (AMD EPYC), summing to 6.5 h.", "Together these used 208 vCPU-hours."]}}